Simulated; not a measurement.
{"material": "amorphous La₁O₁.₀₉N₀.₂₇ on GaN", "family": "amorphous insulators on GaN and silicon carbide", "design": {"channel": "GaN", "host": "La", "guest": null, "share": 0.3, "nitrogen": 0.2}, "what": "one cell of amorphous La₁O₁.₀₉N₀.₂₇", "formula": "La39N11O42", "method": "Quenched from the melt with the learned potential PET-MAD, which also gave the vibrations, and relaxed with its cell in r²SCAN (our DFT code). The gap with vibrations is from one snapshot, so its difference from the gap at rest is noisy. A gap is at Γ. It passes over one filled level for every 20 anions, and up to as many empty ones that are spread over fewer than ten atoms. The optical permittivity is from r²SCAN in VASP.", "check_against_measurements": {"summary": "Barriers for holes were compared with 18 photoemission values from three groups, mostly of simple oxides on GaN. A change of insulator within one group's values was 0.63 eV off, against 1.03 eV for predicting no change, but among the metal oxides alone it was hardly better than predicting no change. Barriers for electrons failed the same check (1.6 eV off, no better than no change), and oxynitrides, the interface's own dipole and the other properties are unchecked.", "properties": {"barrier for holes": {"bar": "missed, with an error in a change of 0.63 eV, where 0.5 was allowed and predicting no change gives 1.03", "least_change_taken_as_resolved": "0.65 eV"}}, "failed": {"barrier for electrons": "an error in a change of 1.63 eV, against a bar of 0.50 and 1.60 for predicting no change"}}, "known_limit": "Against 12 measured cases on GaN and SiC, ten of this method's conduction edges were within about 0.8 eV, as often high as low. MgO's was about 3 eV too low, and that of an oxide of Al and Ti 1.5 eV too high. So a change in the barrier for electrons between insulators was no better than predicting none.", "caveats": ["By our own rule, a cell is partly crystallised if its cations' strongest Bragg peak is over half a perfect crystal's. Glassy ones have 0.15 to 0.4 of it, and some lie between.", "The hybrid's gaps of these glasses can miss those of real films by about 2 eV either way. Silica's is 9.9 eV against a measured 8.9 (Afanas'ev and Stesmans, 2000), and MgO's barriers on GaN are 2.3 eV for holes and 0.1 for electrons, against a measured 1.2 and 2.8 (Supardan and colleagues, 2019)."], "quench_ps": 13.8, "partly_crystallised": false, "density_g_cm3": 5.745, "optical_permittivity_zz": 4.648, "gap_ev": {"r2scan": 2.145, "hse06": 2.875, "dielectric_dependent_pbe0": 3.353, "dielectric_dependent_pbe0_with_vibrations": 3.272}, "cations": {"La": {"anions_around": 5.487, "median_bond_angstrom": 2.449}}, "largest_force_left_ev_angstrom": 0.035, "structure_from_learned_potential": {"lattice_angstrom": [[12.13, 0.0, 0.0], [0.0, 12.13, 0.0], [0.0, 0.0, 12.13]], "sites_fractional": [["O", 0.6389, 0.947, 0.5602], ["La", 0.2132, 0.0317, 0.1265], ["O", 0.496, 0.303, 0.8644], ["O", 0.8414, 0.7699, 0.5113], ["O", 0.6957, 0.2765, 0.3947], ["O", 0.0623, 0.163, 0.0919], ["O", 0.7921, 0.1829, 0.1089], ["La", 0.9956, 0.8727, 0.9277], ["La", 0.2527, 0.9233, 0.8057], ["La", 0.3456, 0.4356, 0.8756], ["N", 0.3304, 0.0551, 0.9593], ["N", 0.4286, 0.7315, 0.5555], ["La", 0.6866, 0.9201, 0.743], ["La", 0.4937, 0.4432, 0.5606], ["O", 0.8009, 0.202, 0.8566], ["N", 0.4163, 0.2535, 0.5552], ["O", 0.1418, 0.7781, 0.7491], ["La", 0.6616, 0.8281, 0.1941], ["O", 0.0177, 0.3056, 0.841], ["La", 0.4264, 0.6481, 0.3622], ["La", 0.6861, 0.4571, 0.3086], ["O", 0.0978, 0.6985, 0.5134], ["O", 0.5649, 0.7932, 0.3538], ["N", 0.8997, 0.4429, 0.3459], ["O", 0.3744, 0.9878, 0.6698], ["La", 0.0373, 0.3288, 0.2493], ["N", 0.6199, 0.549, 0.4498], ["O", 0.9311, 0.4747, 0.6062], ["La", 0.6278, 0.1748, 0.543], ["O", 0.5746, 0.0547, 0.8467], ["La", 0.7554, 0.667, 0.9009], ["La", 0.8942, 0.3114, 0.991], ["La", 0.1109, 0.0961, 0.4435], ["N", 0.0144, 0.9539, 0.5142], ["O", 0.2734, 0.2671, 0.7635], ["N", 0.5917, 0.5533, 0.8847], ["La", 0.17, 0.2041, 0.9168], ["O", 0.3177, 0.5069, 0.4866], ["La", 0.8222, 0.9669, 0.469], ["O", 0.8153, 0.1343, 0.5758], ["O", 0.6436, 0.3393, 0.6394], ["La", 0.4611, 0.1926, 0.0185], ["O", 0.6742, 0.7275, 0.7176], ["O", 0.213, 0.29, 0.3194], ["La", 0.221, 0.3464, 0.5952], ["O", 0.1625, 0.8776, 0.0369], ["La", 0.4882, 0.9154, 0.9735], ["O", 0.6602, 0.8401, 0.9273], ["O", 0.9438, 0.6877, 0.9539], ["O", 0.0591, 0.2373, 0.5739], ["O", 0.5953, 0.0203, 0.1025], ["La", 0.2551, 0.643, 0.6165], ["La", 0.9901, 0.8218, 0.6419], ["O", 0.8326, 0.4655, 0.8831], ["O", 0.2921, 0.0161, 0.3967], ["O", 0.8719, 0.9414, 0.0506], ["N", 0.3451, 0.5442, 0.0427], ["La", 0.2894, 0.7228, 0.0711], ["La", 0.6672, 0.3797, 0.8179], ["N", 0.7305, 0.6468, 0.1305], ["O", 0.0939, 0.0387, 0.8301], ["La", 0.332, 0.4032, 0.1813], ["La", 0.5435, 0.5845, 0.072], ["La", 0.443, 0.9235, 0.497], ["N", 0.3044, 0.3013, 0.0239], ["La", 0.9986, 0.4865, 0.7783], ["La", 0.9435, 0.1267, 0.7291], ["O", 0.9578, 0.1826, 0.3502], ["La", 0.9381, 0.6023, 0.4522], ["N", 0.8741, 0.9426, 0.7732], ["La", 0.494, 0.6813, 0.7704], ["La", 0.741, 0.0532, 0.964], ["La", 0.6464, 0.143, 0.2483], ["O", 0.3728, 0.7853, 0.8857], ["La", 0.4266, 0.1599, 0.7353], ["O", 0.5396, 0.0855, 0.3957], ["O", 0.4822, 0.7683, 0.1104], ["O", 0.2766, 0.7284, 0.2667], ["O", 0.9931, 0.7033, 0.2878], ["O", 0.9948, 0.4338, 0.0978], ["La", 0.652, 0.7233, 0.5192], ["O", 0.4734, 0.2439, 0.2083], ["O", 0.7666, 0.9813, 0.2876], ["O", 0.4088, 0.5255, 0.7111], ["La", 0.3767, 0.1882, 0.3743], ["La", 0.8823, 0.3114, 0.4961], ["La", 0.1279, 0.8122, 0.3545], ["O", 0.1789, 0.4866, 0.7192], ["La", 0.9272, 0.0529, 0.1948], ["O", 0.4983, 0.4966, 0.2418], ["O", 0.0901, 0.9818, 0.2657], ["La", 0.9225, 0.6103, 0.1367]]}, "structure_after_r2scan": {"lattice_angstrom": [[12.533, 0.425, 0.061], [0.425, 12.203, 0.189], [0.061, 0.189, 11.817]], "sites_fractional": [["O", 0.6474, 0.9549, 0.5636], ["La", 0.2518, 0.9642, 0.1688], ["O", 0.4866, 0.3046, 0.8849], ["O", 0.8409, 0.7665, 0.5303], ["O", 0.7096, 0.2709, 0.3932], ["O", 0.0177, 0.1981, 0.0848], ["O", 0.7702, 0.1877, 0.1077], ["La", 0.9933, 0.8687, 0.9316], ["La", 0.251, 0.935, 0.8049], ["La", 0.3297, 0.4335, 0.8842], ["N", 0.3286, 0.0382, 0.99], ["N", 0.4513, 0.742, 0.5537], ["La", 0.7003, 0.9114, 0.748], ["La", 0.4538, 0.4386, 0.5331], ["O", 0.7877, 0.2093, 0.8522], ["N", 0.3523, 0.2877, 0.5556], ["O", 0.1643, 0.7912, 0.7301], ["La", 0.6695, 0.8234, 0.1769], ["O", 0.0169, 0.2936, 0.839], ["La", 0.4247, 0.6884, 0.3487], ["La", 0.7061, 0.4589, 0.3143], ["O", 0.0868, 0.6802, 0.5198], ["O", 0.5871, 0.7912, 0.3478], ["N", 0.9067, 0.4508, 0.293], ["O", 0.3701, 0.0126, 0.6632], ["La", 0.0602, 0.3338, 0.2152], ["N", 0.7377, 0.5387, 0.4713], ["O", 0.9977, 0.4256, 0.5598], ["La", 0.6482, 0.1709, 0.5496], ["O", 0.5754, 0.0494, 0.8329], ["La", 0.7485, 0.654, 0.9009], ["La", 0.8778, 0.307, 0.9861], ["La", 0.117, 0.0692, 0.4424], ["N", 0.0191, 0.9263, 0.492], ["O", 0.2645, 0.2606, 0.7912], ["N", 0.5893, 0.5518, 0.8893], ["La", 0.1609, 0.1929, 0.9436], ["O", 0.3208, 0.5642, 0.4549], ["La", 0.8269, 0.9545, 0.4711], ["O", 0.8282, 0.1336, 0.5686], ["O", 0.5751, 0.3134, 0.6515], ["La", 0.4355, 0.189, 0.0353], ["O", 0.6624, 0.7291, 0.7262], ["O", 0.2163, 0.3186, 0.3136], ["La", 0.1632, 0.3361, 0.6313], ["O", 0.1611, 0.857, 0.0189], ["La", 0.4947, 0.9189, 0.9608], ["O", 0.6788, 0.8508, 0.952], ["O", 0.9436, 0.6737, 0.9225], ["O", 0.0585, 0.1913, 0.5835], ["O", 0.5827, 0.0306, 0.1032], ["La", 0.2458, 0.6391, 0.621], ["La", 0.9957, 0.8087, 0.646], ["O", 0.821, 0.466, 0.8693], ["O", 0.3018, 0.0166, 0.3709], ["O", 0.879, 0.9612, 0.0482], ["N", 0.3538, 0.5451, 0.0481], ["La", 0.3009, 0.7263, 0.0461], ["La", 0.6453, 0.38, 0.8152], ["N", 0.7268, 0.6397, 0.1214], ["O", 0.09, 0.0357, 0.8425], ["La", 0.3388, 0.4167, 0.2005], ["La", 0.547, 0.5739, 0.0828], ["La", 0.4579, 0.9333, 0.5081], ["N", 0.282, 0.3083, 0.047], ["La", 0.0084, 0.4995, 0.848], ["La", 0.9443, 0.1244, 0.7376], ["O", 0.9916, 0.1895, 0.3387], ["La", 0.9295, 0.5791, 0.454], ["N", 0.8822, 0.9378, 0.7675], ["La", 0.4875, 0.6734, 0.7571], ["La", 0.7296, 0.0604, 0.968], ["La", 0.6381, 0.147, 0.2527], ["O", 0.3832, 0.7939, 0.8728], ["La", 0.4232, 0.1862, 0.7241], ["O", 0.5309, 0.1098, 0.4184], ["O", 0.4887, 0.7632, 0.1098], ["O", 0.2728, 0.7793, 0.2464], ["O", 0.9762, 0.6956, 0.2842], ["O", 0.0067, 0.4472, 0.0419], ["La", 0.6647, 0.7119, 0.5196], ["O", 0.4662, 0.2577, 0.2193], ["O", 0.7703, 0.9949, 0.2906], ["O", 0.4017, 0.5189, 0.6997], ["La", 0.3592, 0.1952, 0.3833], ["La", 0.9024, 0.2934, 0.4737], ["La", 0.1025, 0.7907, 0.3524], ["O", 0.1745, 0.5003, 0.7522], ["La", 0.9279, 0.0665, 0.1946], ["O", 0.5074, 0.5176, 0.286], ["O", 0.0923, 0.9757, 0.2564], ["La", 0.9163, 0.595, 0.1407]]}, "run_times": ["r²SCAN and HSE06 on the channel's crystal in our DFT code (4 atoms): 11 s on 16 vCPUs (Intel Xeon).", "melt, quench and vibrations of the glass with PET-MAD, 6 runs (92 atoms): 1,346 to 2,414 s each on 4 vCPUs (AMD EPYC).", "r²SCAN relaxation of the glass in our DFT code, 6 runs (92 atoms): 142 to 926 s each on 16 vCPUs (AMD EPYC, Intel Xeon).", "levels of the glass in our DFT code, once with HSE06 and twice with dielectric-dependent PBE0, 6 runs (92 atoms): 283 to 610 s each on 16 vCPUs (AMD EPYC, Intel Xeon).", "melt and quench of the insulator on the channel with PET-MAD, 10 runs (273 atoms): 630 to 2,252 s each on 16 vCPUs (AMD EPYC, Intel Xeon).", "r²SCAN relaxation of the stack in our DFT code, 10 runs (363 atoms): 687 to 2,094 s each on 16 vCPUs (AMD EPYC, Intel Xeon)."]}